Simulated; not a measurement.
{"formula": "La2Mo2O9", "space_group": "P1", "property": "Seebeck coefficient against doping and temperature", "of": {"carriers": "electrons"}, "method": {"name": "Boltzmann equation at a constant relaxation time, on HSE06's bands with spin–orbit coupling, as our own script fitted them to its levels and r²SCAN's", "program": "The DFT code and BoltzTraP2 26.3.1", "known_error": "In our only tests with gaps over 1 eV in r²SCAN, on three oxides and TiCoSb, whose gaps reach 2.2 eV, it fell short of all 14 measured coefficients, typically by a third."}, "notes": ["BoltzTraP2 interpolated the bands from 188 k-points that symmetry leaves distinct, and misses further points near the edges by about 1 meV.", "Each mass is that of one parabolic band with as many electrons and the same conductivity or Seebeck coefficient.", "While one sign of carrier conducts, the coefficient depends on how the relaxation time changes with energy, and not on its length. The second set of values has scattering in proportion to the density of states, which in doped crystals missed measurements by more, nearly always falling short, and sometimes had the wrong sign.", "The highest power factor is sought among the dopings of 10¹⁷ to 10²¹ per cm³ that give the coefficient the carriers' own sign, and leave the Fermi level within 0.5 eV of the gap.", "Doping only moves the Fermi level in the static crystal's bands, which is crude at 10²¹ per cm³. Phonon drag and polarons are left out, and whether the crystal can be so doped or so heated isn't calculated.", "The remaining notes are on the crystal's structure and ground state.", "In a wide-gap oxide of Ti, V, Nb, Ta, Mo or W, the gap in r²SCAN is typically 0 to 15% below the measured edge of absorption, by our tests."], "caution": "Some of these results are doubtful; see the notes after them.", "structure": {"cell": {"a": 7.049, "b": 7.21, "c": 7.323, "alpha": 93.56, "beta": 90.48, "gamma": 88.6}, "sites": [["La", "1a", 0, 0, 0], ["La", "1a", 0.2243, 0.4189, 0.3032], ["La", "1a", 0.5139, 0.2349, 0.8321], ["La", "1a", 0.744, 0.7601, 0.5812], ["Mo", "1a", 0.0463, 0.4173, 0.7728], ["Mo", "1a", 0.1914, 0.9126, 0.4744], ["Mo", "1a", 0.5294, 0.7876, 0.0215], ["Mo", "1a", 0.7017, 0.2966, 0.3609], ["O", "1a", 0.0478, 0.0057, 0.6553], ["O", "1a", 0.1965, 0.3296, 0.9676], ["O", "1a", 0.212, 0.0704, 0.3015], ["O", "1a", 0.2578, 0.3506, 0.6272], ["O", "1a", 0.3657, 0.681, 0.1657], ["O", "1a", 0.3533, 0.9614, 0.9479], ["O", "1a", 0.4094, 0.8444, 0.5642], ["O", "1a", 0.5364, 0.256, 0.1753], ["O", "1a", 0.5798, 0.5974, 0.8576], ["O", "1a", 0.5673, 0.4993, 0.4459], ["O", "1a", 0.6667, 0.1195, 0.5116], ["O", "1a", 0.7178, 0.8383, 0.1839], ["O", "1a", 0.7033, 0.9432, 0.8522], ["O", "1a", 0.8563, 0.2843, 0.8597], ["O", "1a", 0.9132, 0.2711, 0.2247], ["O", "1a", 0.9069, 0.4335, 0.5476], ["O", "1a", 1.02, 0.6583, 0.8346], ["O", "1a", 1.0519, 0.7246, 0.3853]], "relaxed_in": "r²SCAN", "starting_structure": "a calculated one from the Materials Project"}, "values": {"net_doping_per_cm3": [1e+18, 1e+19, 1e+20, 1e+21], "seebeck_coefficient_microvolt_per_K": {"300 K": [-694, -496, -298, -102], "600 K": [-737, -538, -340, -136], "900 K": [-760, -562, -363, -160]}, "seebeck_coefficient_with_scattering_by_density_of_states_microvolt_per_K": {"300 K": [-662, -464, -268, -89], "600 K": [-723, -524, -326, -127], "900 K": [-750, -552, -353, -151]}, "seebeck_coefficient_by_axis_microvolt_per_K": {"best conducting": {"300 K": [-700, -502, -304, -109], "600 K": [-738, -540, -340, -134], "900 K": [-754, -556, -356, -150]}, "second": {"300 K": [-681, -483, -284, -81], "600 K": [-724, -525, -326, -124], "900 K": [-754, -556, -357, -158]}, "third": {"300 K": [-666, -468, -273, -105], "600 K": [-819, -621, -426, -258], "900 K": [-880, -682, -484, -291]}}, "conductivity_over_relaxation_time_1e18_per_ohm_m_s": {"300 K": [0.0052, 0.052, 0.51, 4.4], "600 K": [0.0037, 0.037, 0.36, 3.1], "900 K": [0.0027, 0.027, 0.27, 2.3]}, "conductivity_over_relaxation_time_by_axis_1e18_per_ohm_m_s": {"best conducting": {"300 K": [0.011, 0.11, 1.1, 9.7], "600 K": [0.0082, 0.082, 0.81, 7.0], "900 K": [0.0059, 0.059, 0.59, 5.1]}, "second": {"300 K": [0.0041, 0.041, 0.4, 3.1], "600 K": [0.0026, 0.026, 0.26, 2.1], "900 K": [0.0018, 0.018, 0.18, 1.5]}, "third": {"300 K": [0.00039, 0.0039, 0.037, 0.26], "600 K": [0.00032, 0.0032, 0.032, 0.32], "900 K": [0.00039, 0.0039, 0.04, 0.42]}}, "fermi_level_above_the_conduction_band_bottom_eV": {"300 K": [-0.15, -0.09, -0.03, 0.05], "600 K": [-0.36, -0.24, -0.12, 0.02], "900 K": [-0.58, -0.4, -0.22, -0.02]}, "conductivity_mass_in_electron_masses": {"300 K": [5.4, 5.4, 5.5, 6.5], "600 K": [7.6, 7.6, 7.7, 9.0], "900 K": [10, 10, 10, 12]}, "seebeck_mass_in_electron_masses": {"300 K": [4.7, 4.7, 4.6, 3.7], "600 K": [3.3, 3.3, 3.2, 2.7], "900 K": [2.6, 2.6, 2.6, 2.2]}, "highest_power_factor_over_relaxation_time_1e10_W_per_m_K2_s": {"300 K": 6.3, "600 K": 6.7, "900 K": 6.3}, "doping_at_that_power_factor_per_cm3": {"300 K": 4e+20, "600 K": 5e+20, "900 K": 7e+20}, "seebeck_coefficient_at_that_power_factor_microvolt_per_K": {"300 K": -184, "600 K": -195, "900 K": -198}, "gap_of_these_bands_eV": 4.14}, "ground_state": {"method": "r²SCAN", "program": "dft", "energy_above_hull_meV_per_atom": 18, "magnetic_order": "none"}, "notes_on_the_results": {"notes": ["The electrons are so heavy that they may hop rather than move in bands, which the calculation assumes.", "The bands are r²SCAN's, corrected by a fit to HSE06's own levels at 37 k-points. Near the edges the fit misses a point that is left out of it by about 3 meV, on average.", "The bands have a gap of 4.14 eV, against a gap of 3.10 eV in r²SCAN with spin–orbit coupling. HSE06 places f bands only roughly, so these results would be unreliable if the narrow f bands of La lay near a band edge, which this calculation doesn't tell.", "Within 0.3 eV of their bottom, the conduction bands have minima at Γ (one valley), at the zone-boundary point k = (0, 0.5, −0.5) (one valley, 0.19 eV higher) and at the zone-boundary point k = (0.5, 0.5, 0) (one valley, in one spin–orbit branch, 0.24 eV higher). Here k is in the reciprocal axes of the conventional cell. Valleys with a barrier of under 15 meV between them count as one. Where the coupling parts the spins, a valley that is named for a point may lie beside it.", "The values without an axis are for grains of all orientations side by side. In so low a symmetry the axes are the conductivity's principal ones, which are found anew at each doping and temperature. It can conduct under 5% as well along the third as it does at best, so the coefficient there is of little use.", "The remaining notes are on the crystal's structure and ground state.", "The crystal's relaxation moved far from the starting structure.", "Another structure of this formula, one built by analogy in space group P-1, lies 18 meV per atom below the crystal."]}, "run_times": {"this_property": ["r²SCAN+SOC single point with band energies, 6 runs (26 atoms, 36 k-points): from 27 s (bands at 7 k-points) to 2.4 min (bands at 51 k-points) on 16 vCPUs, summing to 6.5 min.", "Gaussian-process model of a hybrid's correction to the bands, 3 runs: 2 to 3 s each on 4 vCPUs (AMD EPYC), summing to 8 s.", "HSE06+SOC single point with band energies, 4 runs (26 atoms, 12 k-points, light settings): from 3.1 min (bands at 6 k-points) to 4.9 min (bands at 9 k-points) on 32 vCPUs (Intel Xeon), summing to 15 min.", "BoltzTraP2, band interpolation and Boltzmann transport (26 atoms, 44 bands, 188 irreducible k-points): 11 s on 4 vCPUs (AMD EPYC).", "BoltzTraP2, band interpolation and search for valleys (26 atoms, 44 bands, 188 irreducible k-points): 3 s on 4 vCPUs (AMD EPYC).", "Together these used 9.9 vCPU-hours."]}}